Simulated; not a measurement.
{"formula": "TiO2", "space_group": "Pnma", "property": "relaxed structure and formation energy", "method": {"name": "r²SCAN", "program": "dft", "known_error": "On oxides and halides in our tests, it missed measured formation enthalpies by 0.07 eV per atom and volumes by 1% on average. Its competing phases and elements may have used any of our builds. Put on one zero, their energies agreed within 0.13 meV per atom in nine of ten, but about one magnetic run in fifty ended in another state."}, "notes": ["The hull is built from a list of measured and predicted phases of these elements, in the same method. Most of those were relaxed by a learned potential and then loosely by DFT, which in a few left the potential's cell as it was.", "In our tests the cohesive energies of 22 transition metals missed by 0.4 eV per atom on average, and a compound carries its elements' errors in proportion.", "A label such as O1 counts that element's sites, in the structure's order.", "A crystal with this formula and space group has been made, but this one began from another, predicted structure, and needn't have the same arrangement of atoms.", "The formation energy is relative to ω-Ti (lower in r²SCAN than its usual form) and O₂ molecules.", "In a wide-gap oxide of Ti, V, Nb, Ta, Mo or W, the gap in r²SCAN is typically 0 to 15% below the measured edge of absorption, by our tests."], "caution": "Some of these results are doubtful; see the notes after them.", "values": {"formation_energy_eV_per_atom": -3.259, "energy_above_hull_meV_per_atom": 67, "cohesive_energy_eV_per_atom": 6.71, "band_gap_eV": 3.56, "gap_is_direct": false, "least_direct_gap_eV": 3.76, "density_g_per_cm3": 2.7, "volume_Å3_per_atom": 16.38, "magnetic_order": "none", "dimensions_of_bonding": 3, "is_polar": false, "nearest_neighbours_Å": {"Ti–O": 1.77}, "neighbours": {"Ti": "5 O at 1.77 to 1.98 Å [distorted TiO₅ square pyramid]", "O1": "2 Ti at 1.77 and 1.85 Å (164° apart)", "O2": "3 Ti (2 at 1.94 and 1 at 1.98 Å)"}, "shortest_distances_of_other_pairs_Å": {"Ti–Ti": 3.08}, "lowest_mixture_of_other_formulas": [{"formula": "Ti9O17", "space_group": "P-1", "share_of_atoms": 0.963, "formation_energy_eV_per_atom": -3.296, "structure_is_from": "the Materials Project"}, {"formula": "O2", "space_group": "C2/m", "share_of_atoms": 0.037, "formation_energy_eV_per_atom": -0.028, "structure_is_from": "the Materials Project"}], "energy_above_that_mixture_meV_per_atom": -84}, "measured": ["Measured on TiO2 (phase not stated): band gap 3.2 eV.", "Measured on TiO2 (anatase, I41/amd): band gap 3.2 eV.", "Measured on TiO2 (anatase, I41/amd): band gap 3.2 eV (bulk).", "Measured on TiO2 (rutile, P42/mnm): cohesive energy 6.6 eV per atom.", "Measured on TiO2 (phase not stated): cohesive energy 1916 kJ/mol (atomization enthalpy from thermochemical formation enthalpies).", "Measured on TiO2 (phase not stated): cohesive energy 435 kcal/mol, or 6.29 eV per atom.", "Measured on TiO2 (rutile, P42/mnm): density 4.26 g/cm³ (white pigment).", "Measured on TiO2 (tetragonal): density 4.23 g/cm³ (298 K).", "Measured on TiO2 (tetragonal): density 4.25 g/cm³ (theoretical (fully dense)).", "Measured on TiO2 (rutile, P42/mnm): formation enthalpy -946.01 kJ/mol (298 K).", "Measured on TiO2 (phase not stated): formation enthalpy -944.7 kJ/mol (298 K).", "Measured on TiO2 (phase not stated): formation enthalpy -939.7 kJ/mol (298.15 K).", "Measured on TiO2 (anatase, I41/amd): smallest direct gap 3.5 eV.", "Measured on TiO2 (P42/mnm): volume 10.41 Å³/atom (diffraction)."], "structure": {"cell": {"a": 5.843, "b": 3.721, "c": 9.038}, "sites": [["Ti", "4c", 0.008, 0.25, 0.1356], ["O", "4c", 0.2775, 0.25, 0.2247], ["O", "4c", 0.5355, 0.25, 0.5831]], "relaxed_in": "r²SCAN", "before_relaxation": {"source": "a calculated one from the Materials Project", "space_group": "Pnma", "cell": {"a": 5.72, "b": 3.707, "c": 8.711}, "sites": [["Ti", "4c", 0.0792, 0.25, 0.1318], ["O", "4c", 0.3798, 0.25, 0.2131], ["O", "4c", 0.408, 0.25, 0.568]]}}, "notes_on_the_results": {"notes": ["DFT reaches this structure both by itself and after a learned potential has taken the relaxation's first steps. No distortion of lower symmetry was looked for, except any that an order of spins or orbitals brings, so the crystal may be unstable against one.", "The crystal's relaxation moved far from the starting structure.", "Through its 5 O, Ti shares edges with 2 Ti, and corners with 4 Ti (Ti–O–Ti 148 to 164°).", "The crystal lies 67 meV per atom above another structure of this formula, a measured one (COD 7206075) in space group I4_1/amd. That structure has a formation energy of −3.326 eV per atom and 11.4 Å³ per atom, and is listed with 6 atoms in its primitive cell. On its own mesh of k-points, that structure's gap is 2.5 eV in r²SCAN.", "No moments survive from a start with parallel spins.", "The band gap is indirect, from a point near k = (0, 0.33, 0) to Γ. The least direct gap lies at Γ. Here k is in the reciprocal axes of the conventional cell."]}, "run_times": {"relaxation_and_ground_state": ["The learned potential PET-MAD, first guess at the structure, which DFT may not use (12 atoms): 12 s on 4 vCPUs (AMD EPYC).", "r²SCAN single point, 3 runs (12 atoms): from 14 s (48 k-points, spin-polarised) to 14 s (210 k-points) on 4 vCPUs (Intel Xeon), summing to 42 s.", "r²SCAN relaxation, 2 runs (12 atoms): 31 s (48 k-points, 10 steps) and 33 s (36 k-points, 14 steps) on 4 vCPUs (Intel Xeon).", "r²SCAN single point with band energies, 3 runs (12 atoms, 48 k-points): from 8 s (bands at 7 k-points) to 16 s (bands at 85 k-points) on 4 vCPUs (Intel Xeon), summing to 39 s.", "Together these used 10 vCPU-minutes."]}}